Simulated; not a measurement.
{"formula": "MnRh2", "space_group": "Pnma", "property": "orbital make-up of the electronic states", "method": {"name": "r²SCAN, with Löwdin's projections of the states", "program": "our DFT code", "known_error": "In our tests on 61 crystals, our DFT code and VASP agreed within 0.05 eV on a centre and 1 point on a share nine times in ten, but another choice of orbitals often changes a share by 10 to 60% of itself, and typically moves a centre by 0.1 eV, or by 0.3 for an early metal's d and 0.7 for a metal's p."}, "notes": ["Our DFT code projects the states on free atoms' orbitals, made orthogonal by Löwdin's method, and our own script averages over energy, so counts and shares are approximate.", "A shell's centre is the mean energy of the middle 80% of its filled states, over all its element's atoms, and its marks are the means around their 10% and 90% points. Its count includes its share of the bonds, so a formally empty shell has one too.", "Energies are from the Fermi level, and states are counted down to −12 eV. A shell may have gaps between its marks, so its centre is a mean and needn't be a level. Weight in a distant band can pull a mark far out, and the centre too.", "Densities of states are of both spins, and are converged to about 5%, except beside narrow peaks and in dips. Those at the Fermi level are averaged over about 0.1 eV, so beside a steep edge they take in its tail.", "The rest of the states lies in shells that aren't named, such as most elements' outer s, or in no orbital, as between the atoms. Most metals' empty p shells aren't projected on, so their neighbours' counts and shares take in part of that weight.", "The remaining notes are on the crystal's structure and ground state.", "r²SCAN can give a metal moments that are too large, or that the real one lacks, and can choose the wrong order.", "r²SCAN's large moments on Mn made several metals' volumes over 5% too large in our tests."], "values": {"filled_shells": {"Mn 3d": {"electrons_per_atom": 5.5, "centre_eV": -3.0, "lower_mark_eV": -4.9, "upper_mark_eV": -1.0}, "Rh 4d": {"electrons_per_atom": 8.3, "centre_eV": -2.84, "lower_mark_eV": -5.1, "upper_mark_eV": -0.7}}, "states_at_the_fermi_level_per_eV_per_atom": 0.98, "mean_states_per_eV_per_atom_in_ranges_from_the_fermi_level": {"−1.5 to 0 eV": 1.23, "−0.3 to 0 eV": 1.0, "0 to 0.3 eV": 1.03, "0 to 1.5 eV": 0.65}, "shares_at_the_fermi_level_percent": {"Rh 4d": 75, "Mn 3d": 15, "the rest": 9}, "states_at_the_fermi_level_per_eV_per_atom_of_its_element": {"Mn 3d": 0.45, "Rh 4d": 1.11}}, "structure": {"cell": {"a": 5.351, "b": 3.848, "c": 7.991}, "sites": [["Mn", "4c", 0.1324, 0.25, 0.0892], ["Rh", "4c", 0.1158, 0.25, 0.7538], ["Rh", "4c", 0.1322, 0.25, 0.4174]], "relaxed_in": "r²SCAN", "starting_structure": "a calculated one from the Alexandria database"}, "ground_state": {"method": "r²SCAN", "program": "our DFT code", "energy_above_hull_meV_per_atom": 18, "magnetic_order": "antiferromagnetic"}, "notes_on_the_results": {"notes": ["Within 1.5 eV of the Fermi level the density of states, per eV and atom and averaged over about 0.1 eV, is highest (1.51) at −1.20 eV. Within 1.5 eV of the Fermi level it is lowest (0.40) at +1.15 eV."]}, "run_times": {"this_property": ["Our DFT code, r²SCAN single point with density of states (12 atoms, 315 k-points, 1,836-point k-mesh for the density of states, spin-polarised): 2.5 min on 16 vCPUs (AMD EPYC)."]}}